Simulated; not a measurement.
{"step": "CH3CNHCH3* → CH3CNHCH2* + H*", "face": "δ-Ni₂Si(100)", "about": "Part of a network of reactions for the thermal atomic layer deposition of Ni2Si on itself. The slab was cut from the crystal at rev-vdW-DF2's lattice (a = 5.016, b = 3.715, c = 7.040 Å), and is 6.9 Å thick, with its lowest 44% of atoms held and Ni outermost. In rev-vdW-DF2 it had the lowest surface energy, by only 1 to 3%, of 57 endings of 9 low-index faces that aren't polar, each in its smallest cell, at chemical potentials midway between those of the film's equilibria with its two neighbouring solids. In rev-vdW-DF2's tests of this slab with Cl, CO and an adatom, a finer k-mesh than the energies' moved an energy of adsorption by up to 0.007 eV (0.5%), a wider cell (where the site was the same) by 0.009 eV (0.7%), and more held layers by 0.07 eV (5.0%), where the percentages are of those energies' mean size. The film is taken to be this form of the crystal, though it may grow in another, or be amorphous.", "method": "Plane-wave PAW DFT in our DFT code. rev-vdW-DF2 made the structures and vibrations, from starts that learned potentials proposed, and r²SCAN+rVV10, optB88-vdW and RPBE are single points on those structures. optB88-vdW is close kin to rev-vdW-DF2, so their agreement shows little, and RPBE has no dispersion, so it binds large fragments too weakly. A star marks what is adsorbed. Each fragment is alone in its cell on a clean face, where a film that grows is crowded and rough. Energies are electronic, with no zero-point energy unless they say so. The slab is Ni48Si24, with its lowest 32 atoms held, in a cell of 1.05 nm² by 25 Å, with a dipole correction. Its k-mesh is 2×2 shifted for structures and 3×3 for energies, which are extrapolated from a Gaussian smearing of 0.2 eV. Each energy had a search for lower electronic states. rev-vdW-DF2's also tested for a magnet, and the other methods have spin only where it found one. Wavenumbers are with the slab held still, so by the reduced mass the stretch of a bond to one of its atoms is too low, by up to about half where that atom is much the lighter. Reactants and products are each at their lowest found, and apart, from runs that aren't among those timed here. Atoms count as bonded within 1.22 times the sum of their covalent radii plus 0.1 Å, and hollows of different stacking aren't told apart.", "search": "The learned potential PET-MAD began 18 scans and 40 guesses with the bonds half made, and refined the lowest, which it also tried at 24 other places. Another learned potential climbed from 32 copies of the lowest tops. DFT tried 2 of the lowest paths, and a lower one may exist. Moves between sites and conformers are taken to be faster than the step. One calculator jumped between all these structures, which is the likely cause of any warning on its trajectory's energy.", "known_errors": ["Against 15 barriers of small molecules on Ru, Rh, Ir and NiAl, derived from measurements (three are those of functionals that match molecular beams, one of them RPBE), the mean absolute error was 0.41 eV (46% of the mean size) in rev-vdW-DF2, 0.50 (55%) in r²SCAN+rVV10, 0.35 (39%) in optB88-vdW and 0.16 (18%) in RPBE. On average rev-vdW-DF2 put the 7 from the gas 0.56 eV (77%) too low, the 5 splittings on the surface 0.29 eV (31%) too low and the 3 recombinations 0.28 eV (22%) too high. In rev-vdW-DF2, 29 differences between them of over 0.2 eV (0.87 on average) were 58% off, and 86% had the right sign. So rev-vdW-DF2 missed our pass mark (0.2 eV and 25%, with differences under 50% off and 85% right in sign). RPBE met it. Trends between faces are barely tested. No measured case had a halogen, a precursor or a large ligand, or was on Mo or a silicide.", "A random 162 steps were searched again on PET-MAD alone, about three times as hard and from another seed. In rev-vdW-DF2 its top was over 0.1 eV lower (about 14% of a typical barrier) in 24, and that much higher in 11. Only 10 of the lower ones were converged saddles that lead to the products, and those were at most 0.5 eV lower.", "As a test of the program alone, VASP made r²SCAN+rVV10 single points on the same structures for 1099 steps of smaller fragments without spin. Its barriers differed from our DFT code's by a mean 0.004 eV (0.6% of their mean size), and by at most 0.03."], "outcome": "The top is a saddle that was converged on DFT's forces, with a negative curvature along its mode. DFT relaxations from its two sides gave the structures before and after it. Those could stop at 0.05 eV/Å, so either may be a shelf and no true minimum.", "top_above_the_reactants_eV": {"rev-vdW-DF2": 0.71, "r²SCAN+rVV10": 0.66, "optB88-vdW": 0.81, "RPBE": 0.83, "range": "0.17 eV, 23% of their mean size (0.15 eV without RPBE)"}, "reaction_energy_eV": {"rev-vdW-DF2": 0.19, "r²SCAN+rVV10": 0.15, "optB88-vdW": 0.26, "RPBE": 0.3, "range": "0.15 eV, 67% of their mean size (0.11 eV without RPBE)", "signs": "agree"}, "rates": {"about": "By transition-state theory, at kT/h over the highest in free energy of the top and the two sides, with no tunnelling, diffusion or count of equivalent paths. Where two fragments meet, a constant is per site, and is to be multiplied by both coverages. The adsorbate's atoms vibrate harmonically on a rigid slab, with imaginary modes and those under 50 cm⁻¹ raised to that, which understates the entropy of what is loosely bound.", "°C": [200, 300, 400], "forward": {"rev-vdW-DF2_zero_point_change_to_the_top_eV": -0.14, "rev-vdW-DF2_prefactor_over_the_top_at_300_°C_per_s": "1.8e+12", "log10_rate_constant_per_s": {"rev-vdW-DF2": [6.1, 7.2, 8.0], "r²SCAN+rVV10": [6.7, 7.7, 8.4], "optB88-vdW": [5.0, 6.3, 7.3], "RPBE": [4.8, 6.1, 7.1], "range": [1.9, 1.6, 1.3], "range_without_RPBE": [1.7, 1.4, 1.1]}}, "backward": {"rev-vdW-DF2_zero_point_change_to_the_top_eV": 0.0, "rev-vdW-DF2_prefactor_over_the_top_at_300_°C_per_s": "6.7e+12", "log10_rate_constant_per_s": {"rev-vdW-DF2": [7.2, 8.2, 8.9], "r²SCAN+rVV10": [7.4, 8.4, 9.1], "optB88-vdW": [7.0, 8.0, 8.8], "RPBE": [7.2, 8.2, 8.9], "range": [0.4, 0.4, 0.3], "range_without_RPBE": [0.4, 0.4, 0.3]}}}, "in_rev-vdW-DF2": {"apart": {"CH3CNHCH3*": "C to 1 Ni", "CH3CNHCH2*": "C to 1 Ni (×2)", "H*": "H to 2 Ni"}, "along_the_path": {"before": {"eV_against_the_top_on_the_structures_mesh": -0.71, "parting_C8–H10_Å": 1.12, "bonded": "C to 1 Ni"}, "top": {"eV_against_the_top_on_the_structures_mesh": 0.0, "parting_C8–H10_Å": 1.65, "bonded": "C to 1 Ni (×2); H to 1 Ni"}, "after": {"eV_against_the_top_on_the_structures_mesh": -0.35, "parting_C8–H10_Å": 2.5, "bonded": "C to 1 Ni (×2); H to 1 Ni and 1 Si"}}, "at_the_top": {"bonds_to_the_slab_Å": {"C5–Ni(s)": [1.86], "C8–Ni(s)": [2.06], "H10–Ni(s)": [1.48]}, "own_bonds_Å": {"C1–C5": 1.51, "C5–N6": 1.32, "N6–C8": 1.46}, "bader_charge_e": -0.09, "bader_charges_e": {"C1": 0.01, "C5": 0.39, "N6": -1.13, "C8": 0.18}, "work_function_eV": {"clean": 4.95, "with_it": 3.8}, "d_band_centre_of_the_bonded_atoms_when_clean_eV": -1.33, "largest_move_of_a_slab_atom_Å": 0.25, "wavenumbers_cm-1": "841i 42 91 121 129 232 252 361 401 432 511 589 661 744 920 978 1018 1076 1104 1207 1341 1361 1397 1414 1442 1499 1960 2888 2947 2979 3004 3021 3328", "structure_Å": "C1 0.00 0.00 2.73; H2 0.00 -0.49 3.72; H3 -0.96 -0.18 2.23; H4 0.06 1.09 2.88; C5 1.14 -0.43 1.85; N6 2.03 -1.19 2.47; H7 1.81 -1.45 3.44; C8 3.33 -1.68 2.03; H9 4.02 -0.84 1.91; H10 2.84 -2.98 1.13; H11 3.72 -2.34 2.81; Ni(s) 1.12 0.11 0.07; Ni(s) 3.66 -2.31 0.09"}}, "run_times": ["a search for a fragment's poses with the learned potential PET-MAD (83 atoms): 448 s on 16 vCPUs (AMD EPYC).", "a search for a step's saddles with the learned potential PET-MAD (83 atoms): 447 s on 16 vCPUs (AMD EPYC).", "rev-vdW-DF2 search for a saddle and its ends in our DFT code, with the learned potential PET-MAD choosing the steps (83 atoms): 538 s on 16 vCPUs (AMD EPYC).", "rev-vdW-DF2 relaxation of a slab in our DFT code (72 atoms): 23 s on 16 vCPUs (AMD EPYC).", "rev-vdW-DF2 single point on a slab in our DFT code, with a search for lower electronic states, 3 runs (72 to 83 atoms): 17 to 397 s each on 16 vCPUs (AMD EPYC).", "r²SCAN+rVV10 single point on a slab in our DFT code, with a search for lower electronic states, 2 runs (72 to 83 atoms): 100 to 161 s each on 16 vCPUs (AMD EPYC).", "optB88-vdW single point on a slab in our DFT code, with a search for lower electronic states, 2 runs (72 to 83 atoms): 37 to 46 s each on 16 vCPUs (AMD EPYC).", "RPBE single point on a slab in our DFT code, with a search for lower electronic states, 2 runs (72 to 83 atoms): 30 to 112 s each on 16 vCPUs (AMD EPYC, Intel Xeon).", "searches for saddles and their ends with a learned potential, and not DFT (83 atoms): 7 s on one shared H100.", "rev-vdW-DF2 force constants of an adsorbate by finite differences in our DFT code, 2 runs (83 atoms): 510 to 520 s each on 16 vCPUs (AMD EPYC)."]}